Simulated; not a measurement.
{"formula": "Y2Rh4SnGe3", "space_group": "P-4m2", "property": "plasma frequency and Fermi velocity", "method": {"name": "r²SCAN", "program": "The DFT code and BoltzTraP2 26.3.1", "known_error": "In our tests on 28 metals, its plasma frequencies missed the measured ones by 13% in the median and were mostly too high, most of all in the magnets Fe and FeSn, at 1.7 and 2.6 times the measured."}, "notes": ["BoltzTraP2 interpolated the bands from 276 irreducible k-points. The sums over the Fermi surface are at 300 K, without spin–orbit coupling. The plasma frequency is Drude's, unscreened. All electrons are taken to have one mean free path λ, which isn't calculated. Correlations that make electrons heavier are left out."], "values": {"plasma_frequency_eV": 4.17, "rms_fermi_velocity_1e5_m_per_s": 4.94, "resistivity_times_mean_free_path_1e-16_ohm_m2": 14.8, "lowest_plasma_frequency_eV": 3.47, "highest_plasma_frequency_eV": 4.48, "resistivity_times_mean_free_path_along_best_axis_1e-16_ohm_m2": 13.0, "resistivity_times_mean_free_path_along_worst_axis_1e-16_ohm_m2": 20.5}, "structure": {"cell": {"a": 4.178, "c": 10.45}, "sites": [["Y", "2g", 0, 0.5, 0.2436], ["Rh", "1a", 0, 0, 0], ["Rh", "1b", 0.5, 0.5, 0], ["Rh", "2g", 0, 0.5, 0.6453], ["Sn", "1c", 0.5, 0.5, 0.5], ["Ge", "1d", 0, 0, 0.5], ["Ge", "2g", 0, 0.5, 0.8742]], "relaxed_in": "r²SCAN", "starting_structure": "a calculated one from the Alexandria database"}, "ground_state": {"method": "r²SCAN", "program": "dft", "energy_above_hull_meV_per_atom": 55, "magnetic_order": "none"}, "notes_on_the_results": {"notes": ["The plasma frequency is 4.48 eV in the ab plane and 3.47 along c, with a root mean square of 4.17. On their own k-mesh, these sums have 0.50 states per eV and atom at the Fermi level.", "The resistivity times λ is 13.0 × 10⁻¹⁶ Ω m² in the ab plane and 20.5 along c, with a harmonic mean of 14.8."]}, "run_times": {"this_property": ["r²SCAN single point with band energies (10 atoms, 256 k-points, bands at 50 k-points): 36 s on 4 vCPUs (Intel Xeon).", "r²SCAN single point with band energies, 4 runs (10 atoms, 256 k-points): from 16 s (bands at 126 k-points) to 58 s (bands at 320 k-points) on 16 vCPUs (Intel Xeon), summing to 2.1 min.", "BoltzTraP2, band interpolation and Boltzmann transport, 3 runs (10 atoms, 7 bands): from 4 s (50 irreducible k-points) to 4 s (276 irreducible k-points) on 4 vCPUs (AMD EPYC), summing to 12 s.", "Together these used 37 vCPU-minutes."]}}